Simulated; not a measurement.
{"formula": "BaCo2P2", "space_group": "I4/mmm", "property": "plasma frequency and Fermi velocity", "method": {"name": "r²SCAN", "program": "The DFT code and BoltzTraP2 26.3.1", "known_error": "In our tests on 28 metals, its plasma frequencies missed the measured ones by 13% in the median and were mostly too high, most of all in the magnets Fe and FeSn, at 1.7 and 2.6 times the measured."}, "notes": ["BoltzTraP2 interpolated the bands from 210 irreducible k-points. The sums over the Fermi surface are at 300 K, without spin–orbit coupling. The plasma frequency is Drude's, unscreened. All electrons are taken to have one mean free path λ, which isn't calculated. Correlations that make electrons heavier are left out.", "These are the figures of the magnetic order that is given, and can change much with that order.", "The remaining notes are on the crystal's structure and ground state.", "r²SCAN can give a metal moments that are too large, or that the real one lacks, and can choose the wrong order."], "caution": "The crystal's structure or ground state is in some doubt; see the notes after the results.", "values": {"plasma_frequency_eV": 4.23, "rms_fermi_velocity_1e5_m_per_s": 5.05, "resistivity_times_mean_free_path_1e-16_ohm_m2": 14.7, "lowest_plasma_frequency_eV": 2.52, "highest_plasma_frequency_eV": 4.86, "resistivity_times_mean_free_path_along_best_axis_1e-16_ohm_m2": 11.1, "resistivity_times_mean_free_path_along_worst_axis_1e-16_ohm_m2": 41.7, "spin_polarisation_of_current_percent": 38}, "structure": {"cell": {"a": 3.807, "c": 12.325}, "sites": [["Ba", "2a", 0, 0, 0], ["Co", "4d", 0, 0.5, 0.25], ["P", "4e", 0, 0, 0.3387]], "relaxed_in": "r²SCAN", "starting_structure": "a calculated one, made by putting other elements into a structure from the Materials Project or the Crystallography Open Database and relaxing it with the learned potential PET-OMat"}, "ground_state": {"method": "r²SCAN", "program": "dft", "energy_above_hull_meV_per_atom": 0, "magnetic_order": "ferromagnetic", "kind_of_order_is_decided_in_this_method": false}, "notes_on_the_results": {"notes": ["The plasma frequency is 4.86 eV in the ab plane and 2.52 along c, with a root mean square of 4.23.", "The resistivity times λ is 11.1 × 10⁻¹⁶ Ω m² in the ab plane and 41.7 along c, with a harmonic mean of 14.7.", "The mean plasma frequency is 3.52 eV for the majority spin and 2.35 eV for the minority spin, which add in squares. In these sums the two spins have 0.34 and 0.14 states per eV and atom, with root-mean-square velocities of 4.96 and 5.25 × 10⁵ m/s. With one relaxation time, the current's spin polarisation is 38%, in favour of the majority spin.", "The remaining notes are on the crystal's structure and ground state.", "The magnetic order is undecided, since the lowest states are too close to rank with confidence."]}, "run_times": {"this_property": ["r²SCAN single point with band energies (5 atoms, 972 k-points, bands at 87 k-points, spin-polarised): 22 s on 4 vCPUs (AMD EPYC).", "r²SCAN single point with band energies, 2 runs (5 atoms, 972 k-points, spin-polarised): 15 s (bands at 210 k-points) and 20 s (bands at 320 k-points) on 16 vCPUs (AMD EPYC).", "BoltzTraP2, band interpolation and Boltzmann transport, 2 runs (5 atoms, 8 bands): 14 s (87 irreducible k-points) and 15 s (210 irreducible k-points) on 4 vCPUs (AMD EPYC).", "Together these used 13 vCPU-minutes."]}}